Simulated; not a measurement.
{"material": "amorphous SiO₂/largely crystalline HfO₂ with an oxide layer of 50% Ca and 50% U", "family": "dipole layers between amorphous silica and largely crystalline hafnia", "design": {"dopant": "U", "codopant": "Ca", "share": 50}, "added_cations_1e14_per_cm2": {"Ca": 3.63, "U": 3.63}, "method": "Learned potentials made this structure. NEP89 quenched the two films, and PET-MAD relaxed them, and then, with every mass set to 25 u, melted the middle of the stack at 5000 K, held it at 3200 K for 4.5 ps, cooled it to 1400 K in 9 ps and then to 100 K, and relaxed it. r²SCAN at 500 eV (PAW, Γ point, dipole correction) then relaxed it for up to 12 steps, towards 0.12 eV/Å. Atoms tagged 0 stayed where the potentials put them, and those tagged 2 moved as one body. The undoped stacks' and crystalline oxides' values were calculated beforehand in the DFT code, with the same PAW files. A threshold shift is the vacuum step of a blank, which is the same stack with a layer of HfO₂, less this stack's.", "check_against_measurements": "This method missed its check: for six elements, differences between mean shifts were 0.32 V off, where 0.25 was allowed and predicting no change gives 0.44. That supports a large change's direction, and not its size. The other quantities are unchecked. No measured shift was compared for Ca. No measured shift was compared for U.", "limits": "There is no silicon channel, gate metal or fixed charge, and the layer was put at the interface by hand. The potentials have no explicit long-range electrostatics. PET-MAD's energies favour large dipoles more than r²SCAN's do, so it probably exaggerates differences between layers. The slab's free faces can set its gap. The melt's height is fixed by an assumed volume for each oxide, which the added thickness mostly repeats.", "note": "This is one small glass. Its step scatters from glass to glass by 0.6 to 1.2 V, depending on the layer, so only the mean of many is a prediction. A state's shares are as the DFT code divides it among the atoms, and another division would give other shares.", "zero_of_the_shifts": "The blank only adds HfO₂ to HfO₂, which should shift nothing, yet its vacuum step lies 0.26 ± 0.05 V from that of the stack with no layer, for an unknown cause. So the zero of these shifts is unsure by about that much, and those from the blank were mostly more negative than the measured ones.", "threshold_shift_of_all_cells_V": {"mean": -0.321, "standard_error": 0.074, "cells": 124, "mean_from_the_stack_with_no_layer": -0.041}, "r2SCAN": {"vacuum_step_hafnia_less_silica_eV": -1.824, "slab_gap_eV": 1.239, "highest_filled_state_shares": {"O": 0.94, "Si": 0.04, "Hf": 0.0, "Ca": 0.02, "U": 0.0}, "lowest_empty_state_shares": {"O": 0.09, "Si": 0.0, "Hf": 0.0, "Ca": 0.0, "U": 0.91}, "threshold_shift_V": 0.429, "largest_force_left_eV_per_angstrom": 1.348, "dopants": {"Ca": {"effective_coordination_number": 4.37, "oxygen_bond_angstrom": 2.297, "share_of_its_oxygens_on_Si": 0.5, "share_of_its_oxygens_on_Hf": 0.25}, "U": {"effective_coordination_number": 4.61, "oxygen_bond_angstrom": 2.018, "share_of_its_oxygens_on_Si": 0.15, "share_of_its_oxygens_on_Hf": 0.6}}, "Si_O_Si_bridges": 43, "oxygens_on_one_Si": 10, "O_O_bonds": 0}, "structure_from_the_learned_potentials": {"cell_angstrom": [10.5, 10.5, 29.0], "elements": "O O Si O Si O O O O O Si Si O O O O O O O Si O O Si O O O O O Si O O O O Si O Si O Si O O Si O O O Si O O O Si O Si Si Si Si Si O O O O O O O O O Si Si Si Si O Si O Si O O O Hf O O O O O O O Hf Hf O O O O O Hf Hf O O O O O O Hf Hf O O Hf O Hf O O Hf Hf O Hf Hf O O Hf O Hf O O Hf O O O O O O Hf O Hf O O Hf O O O Hf O Hf Hf O O Hf Hf O O O O Ca O Ca U O Ca U O O O O O U O O O O U Ca O O", "tags": "111011001000011111000100110010101011101010011011010000000011000001111111212212121112222111212211112111111221122112221222212122221122111211222112111111111111111111111111", "positions_angstrom": [[1.428, 1.615, 10.006], [10.262, 4.665, 9.358], [2.234, 0.428, 9.267], [2.556, 7.418, 8.514], [1.427, 2.022, 11.575], [7.573, 2.521, 16.051], [2.048, 0.667, 7.687], [3.734, 3.728, 5.754], [1.49, 9.556, 9.663], [0.396, 8.59, 7.47], [4.088, 7.032, 8.164], [5.14, 9.681, 6.635], [4.251, 5.845, 7.077], [1.695, 0.643, 12.422], [5.037, 10.473, 12.05], [2.237, 0.405, 18.591], [0.217, 7.284, 9.702], [2.475, 3.244, 11.671], [7.866, 5.01, 7.365], [4.957, 4.532, 6.438], [5.914, 10.472, 7.837], [8.19, 0.035, 9.167], [1.022, 4.642, 8.328], [4.654, 8.32, 7.374], [6.141, 1.387, 10.116], [6.115, 9.244, 10.01], [7.579, 8.41, 7.665], [7.849, 2.363, 8.104], [9.14, 1.723, 12.197], [9.134, 9.117, 5.593], [9.491, 0.146, 12.278], [1.551, 3.405, 7.416], [7.026, 4.166, 9.714], [1.189, 8.236, 8.818], [0.416, 8.561, 12.475], [10.311, 5.898, 10.476], [3.712, 9.916, 14.227], [7.139, 3.821, 8.184], [3.644, 5.506, 11.547], [9.204, 5.132, 5.222], [2.356, 4.746, 11.012], [6.347, 9.361, 5.56], [3.873, 10.435, 5.962], [2.302, 4.79, 9.366], [4.55, 9.232, 13.007], [7.524, 7.031, 5.478], [4.015, 8.104, 11.935], [0.667, 8.248, 16.703], [2.306, 0.413, 6.104], [3.78, 0.29, 9.732], [7.704, 5.474, 5.816], [7.001, 9.549, 8.66], [0.225, 5.644, 5.609], [2.143, 3.384, 5.874], [7.676, 8.526, 6.04], [5.615, 3.677, 7.655], [6.231, 4.824, 5.41], [2.024, 1.841, 5.37], [4.808, 6.813, 9.623], [8.493, 2.123, 10.78], [0.423, 7.21, 5.153], [0.58, 5.734, 7.203], [1.295, 9.807, 5.438], [1.266, 4.502, 5.045], [0.193, 8.676, 5.878], [0.471, 10.058, 12.928], [4.661, 6.732, 11.275], [7.656, 1.563, 9.515], [8.959, 6.131, 11.261], [8.119, 3.227, 14.682], [0.024, 2.571, 12.188], [5.221, 0.1, 10.454], [9.266, 7.005, 22.121], [3.638, 9.264, 17.055], [7.516, 9.757, 23.894], [5.769, 8.468, 23.514], [4.114, 0.375, 20.275], [2.27, 4.485, 21.931], [0.667, 5.686, 20.031], [4.02, 2.075, 23.953], [9.631, 3.183, 18.013], [4.261, 8.415, 19.825], [2.368, 7.655, 18.678], [9.272, 3.226, 23.519], [0.518, 0.641, 22.42], [5.774, 4.476, 21.934], [0.522, 2.075, 23.948], [0.578, 1.527, 16.617], [2.29, 3.417, 15.389], [5.893, 0.702, 18.304], [9.267, 8.469, 23.513], [9.186, 9.686, 19.818], [4.013, 9.759, 23.888], [7.517, 7.317, 23.941], [4.013, 3.066, 20.08], [0.59, 3.173, 20.093], [3.973, 5.597, 20.316], [6.024, 8.62, 18.037], [7.518, 5.886, 22.414], [7.552, 1.94, 17.955], [7.492, 5.55, 20.311], [9.127, 0.618, 18.257], [5.864, 9.729, 19.833], [4.887, 5.098, 15.159], [2.392, 9.358, 19.863], [4.015, 7.319, 23.94], [4.018, 4.514, 23.886], [2.389, 4.346, 19.776], [3.976, 1.634, 18.563], [0.513, 9.76, 23.885], [4.016, 5.888, 22.414], [9.31, 4.301, 19.772], [0.421, 8.499, 19.801], [7.522, 2.073, 23.955], [4.018, 0.641, 22.426], [0.52, 4.516, 23.882], [3.878, 3.935, 16.485], [5.772, 9.727, 21.936], [2.268, 7.007, 22.116], [5.772, 3.223, 23.521], [2.271, 1.755, 22.132], [7.541, 0.398, 20.34], [5.768, 7.001, 22.124], [0.327, 0.439, 20.314], [2.265, 9.731, 21.93], [9.27, 4.48, 21.931], [2.271, 3.227, 23.517], [5.771, 1.752, 22.139], [5.664, 4.378, 19.791], [7.466, 6.482, 16.542], [9.268, 1.756, 22.135], [7.519, 0.638, 22.427], [7.48, 3.198, 19.483], [5.97, 6.337, 12.154], [5.73, 5.944, 18.474], [2.267, 8.471, 23.51], [2.298, 3.002, 18.137], [4.212, 7.247, 18.016], [0.517, 5.89, 22.409], [7.522, 4.513, 23.889], [9.262, 9.73, 21.934], [0.566, 1.674, 18.688], [0.482, 3.534, 16.267], [0.518, 7.32, 23.936], [7.513, 8.324, 20.091], [9.163, 5.822, 18.457], [8.15, 2.197, 13.383], [2.278, 1.021, 15.038], [0.999, 5.464, 11.508], [9.713, 9.973, 16.224], [0.482, 7.03, 18.139], [6.894, 10.223, 15.756], [7.422, 4.589, 11.69], [6.298, 6.41, 14.569], [5.008, 7.472, 16.09], [0.706, 5.418, 16.965], [3.275, 5.38, 17.723], [7.246, 4.462, 14.111], [9.641, 3.704, 14.901], [5.145, 9.769, 16.077], [5.731, 8.562, 13.891], [0.411, 10.37, 14.484], [7.885, 7.197, 14.05], [9.014, 8.466, 18.048], [7.488, 7.082, 18.396], [8.811, 8.152, 12.13], [4.088, 1.433, 16.456], [5.271, 3.3, 17.919]]}, "structure_after_r2SCAN": {"cell_angstrom": [10.5, 10.5, 29.0], "elements": "O O Si O Si O O O O O Si Si O O O O O O O Si O O Si O O O O O Si O O O O Si O Si O Si O O Si O O O Si O O O Si O Si Si Si Si Si O O O O O O O O O Si Si Si Si O Si O Si O O O Hf O O O O O O O Hf Hf O O O O O Hf Hf O O O O O O Hf Hf O O Hf O Hf O O Hf Hf O Hf Hf O O Hf O Hf O O Hf O O O O O O Hf O Hf O O Hf O O O Hf O Hf Hf O O Hf Hf O O O O Ca O Ca U O Ca U O O O O O U O O O O U Ca O O", "tags": "111011001000011111000100110010101011101010011011010000000011000001111111212212121112222111212211112111111221122112221222212122221122111211222112111111111111111111111111", "positions_angstrom": [[1.482, 1.672, 9.972], [10.248, 4.647, 9.338], [2.246, 0.44, 9.259], [2.556, 7.418, 8.514], [1.567, 2.128, 11.52], [7.971, 2.593, 15.991], [2.048, 0.667, 7.687], [3.734, 3.728, 5.754], [1.483, 9.572, 9.66], [0.396, 8.59, 7.47], [4.088, 7.032, 8.164], [5.14, 9.681, 6.635], [4.251, 5.845, 7.077], [1.92, 0.787, 12.362], [5.167, 10.636, 12.0], [2.606, 1.16, 18.349], [0.219, 7.315, 9.759], [2.594, 3.365, 11.608], [7.866, 5.01, 7.365], [4.957, 4.532, 6.438], [5.914, 10.472, 7.837], [8.215, 0.013, 9.157], [1.022, 4.642, 8.328], [4.654, 8.32, 7.374], [6.188, 1.431, 10.043], [6.11, 9.278, 10.004], [7.579, 8.41, 7.665], [7.849, 2.363, 8.104], [9.29, 1.811, 12.165], [9.134, 9.117, 5.593], [9.704, 0.25, 12.368], [1.551, 3.405, 7.416], [7.056, 4.164, 9.717], [1.189, 8.236, 8.818], [0.746, 8.75, 12.649], [10.276, 5.872, 10.441], [3.953, 10.164, 14.164], [7.139, 3.821, 8.184], [3.549, 5.743, 11.564], [9.204, 5.132, 5.222], [2.361, 4.864, 11.001], [6.347, 9.361, 5.56], [3.873, 10.435, 5.962], [2.289, 4.86, 9.361], [4.677, 9.413, 12.949], [7.524, 7.031, 5.478], [4.1, 8.286, 11.913], [0.791, 8.625, 16.29], [2.306, 0.413, 6.104], [3.793, 0.306, 9.716], [7.704, 5.474, 5.816], [7.001, 9.549, 8.66], [0.225, 5.644, 5.609], [2.143, 3.384, 5.874], [7.676, 8.526, 6.04], [5.615, 3.677, 7.655], [6.231, 4.824, 5.41], [2.024, 1.841, 5.37], [4.82, 6.858, 9.624], [8.596, 2.068, 10.747], [0.423, 7.21, 5.153], [0.58, 5.734, 7.203], [1.295, 9.807, 5.438], [1.266, 4.502, 5.045], [0.193, 8.676, 5.878], [0.743, 10.269, 13.014], [4.649, 6.878, 11.266], [7.714, 1.553, 9.499], [8.939, 6.168, 11.219], [8.186, 3.41, 14.594], [0.158, 2.675, 12.122], [5.25, 0.166, 10.395], [9.679, 7.746, 21.916], [4.052, 10.615, 16.662], [7.929, 10.499, 23.689], [6.182, 9.21, 23.309], [4.535, 1.121, 20.051], [2.683, 5.227, 21.726], [1.121, 6.412, 19.749], [4.433, 2.816, 23.748], [9.866, 3.831, 17.838], [4.469, 9.108, 19.864], [2.788, 8.726, 18.069], [9.685, 3.968, 23.314], [0.93, 1.383, 22.215], [6.187, 5.218, 21.729], [0.935, 2.817, 23.743], [0.829, 2.223, 16.416], [2.281, 4.142, 15.08], [6.255, 1.136, 18.0], [9.68, 9.211, 23.308], [9.591, 10.306, 19.627], [4.426, 10.501, 23.684], [7.93, 8.059, 23.736], [4.396, 3.783, 19.86], [0.952, 3.866, 19.874], [4.416, 6.4, 20.038], [6.206, 9.045, 18.069], [7.931, 6.628, 22.209], [7.823, 2.532, 18.036], [7.927, 6.328, 20.091], [9.532, 1.227, 18.135], [6.191, 10.352, 19.672], [4.886, 5.76, 15.041], [2.661, 10.137, 19.626], [4.428, 8.061, 23.735], [4.431, 5.256, 23.681], [2.764, 4.995, 19.554], [4.447, 2.32, 18.305], [0.926, 10.502, 23.68], [4.429, 6.63, 22.209], [9.704, 4.992, 19.582], [0.843, 9.138, 19.566], [7.935, 2.814, 23.75], [4.431, 1.383, 22.221], [0.932, 5.257, 23.677], [3.714, 4.511, 16.25], [6.185, 10.469, 21.731], [2.682, 7.749, 21.911], [6.185, 3.965, 23.316], [2.684, 2.497, 21.927], [7.881, 1.141, 20.063], [6.18, 7.743, 21.919], [0.81, 1.078, 20.109], [2.678, 10.473, 21.726], [9.683, 5.222, 21.726], [2.684, 3.968, 23.312], [6.184, 2.494, 21.934], [6.157, 4.936, 19.617], [7.727, 7.162, 16.311], [9.682, 2.497, 21.93], [7.932, 1.38, 22.222], [7.979, 3.848, 19.605], [5.938, 6.442, 12.166], [6.195, 6.371, 18.203], [2.68, 9.213, 23.305], [2.657, 3.652, 17.948], [4.509, 7.643, 18.376], [0.93, 6.632, 22.204], [7.935, 5.255, 23.684], [9.675, 10.472, 21.729], [0.918, 2.354, 18.464], [0.46, 4.148, 15.963], [0.931, 8.061, 23.731], [7.919, 9.043, 19.906], [9.546, 6.458, 18.206], [8.295, 2.362, 13.324], [2.622, 1.302, 15.192], [0.952, 5.469, 11.498], [9.758, 10.556, 16.071], [0.943, 7.632, 17.836], [7.455, 9.975, 15.609], [7.366, 4.676, 11.677], [6.476, 6.673, 14.433], [4.977, 8.071, 16.283], [0.977, 5.993, 16.654], [3.37, 5.993, 17.795], [7.077, 4.512, 14.157], [9.599, 4.21, 14.624], [5.618, 10.004, 15.91], [5.91, 8.698, 13.781], [0.72, 10.774, 14.522], [8.082, 7.186, 13.735], [9.427, 9.052, 17.898], [7.87, 7.674, 18.213], [9.256, 8.256, 11.984], [4.329, 2.642, 16.234], [6.046, 3.715, 17.951]]}, "run_times": ["melt and quench of 2 cells with the learned potential PET-MAD, 64 runs (168 atoms): 3,967 to 7,503 s each on 4 vCPUs (AMD EPYC).", "r²SCAN relaxation, 128 runs (168 atoms): 435 to 2,648 s each on 16 vCPUs (AMD EPYC, Intel Xeon).", "HSE06 single point, 4 runs (168 atoms): 721 to 2,052 s each on 16 vCPUs (AMD EPYC, Intel Xeon)."]}